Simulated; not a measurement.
{"formula": "BaTaSbO6", "space_group": "P-31c", "property": "electric field gradients and quadrupole couplings", "method": {"name": "r²SCAN", "program": "dft", "known_error": "In our tests on 74 crystals, 83 quadrupole couplings of various elements lay typically 10% from the measured ones, and within 25% four times in five, though small ones can be far off."}, "notes": ["The gradients are for atoms at rest. Vzz is the tensor's principal value of largest size. A coupling is the size of eQVzz/h, for the isotope's tabulated quadrupole moment Q (Stone, IAEA, INDC(NDS)-0833, 2021).", "Spin–orbit coupling is left out, which can move the gradients at and beside Ta and Sb. In our tests it moved some heavy elements' by next to nothing, and Bi's in Bi₂Se₃ by over half.", "The remaining notes are on the crystal's structure and ground state.", "In a wide-gap oxide of Ti, V, Nb, Ta, Mo or W, the gap in r²SCAN is typically 0 to 15% below the measured edge of absorption, by our tests."], "structure": {"cell": {"a": 5.363, "c": 11.422}, "sites": [["Ba", "2b", 0, 0, 0], ["Ta", "2c", "1/3", "2/3", 0.25], ["Sb", "2d", "2/3", "1/3", 0.25], ["O", "12i", -0.0006, 0.3917, 0.1524]], "relaxed_in": "r²SCAN", "starting_structure": "a calculated one from the Alexandria database"}, "values": {"sites": {"Ba": {"Vzz_1e21_V_per_m2": -6.09, "asymmetry": 0.0, "isotope": "137Ba", "quadrupole_coupling_size_MHz": 34.8, "highest_NQR_line_MHz": 17.4}, "Ta": {"Vzz_1e21_V_per_m2": 6.71, "asymmetry": 0.0, "isotope": "181Ta", "quadrupole_coupling_size_MHz": 515, "highest_NQR_line_MHz": 110}, "Sb": {"Vzz_1e21_V_per_m2": 0.113, "asymmetry": 0.0, "Vzz_axis": "along c", "isotope": "121Sb", "quadrupole_coupling_size_MHz": 1.48, "highest_NQR_line_MHz": 0.444}, "O": {"Vzz_1e21_V_per_m2": 6.14, "asymmetry": 0.23, "isotope": "17O", "quadrupole_coupling_size_MHz": 3.8, "highest_NQR_line_MHz": 1.13}}}, "ground_state": {"method": "r²SCAN", "program": "dft", "energy_above_hull_meV_per_atom": 42, "magnetic_order": "none"}, "notes_on_the_results": {"notes": ["By Löwdin's projections, Sb's p orbital along the axis of Vzz holds 0.58 electrons, and the two across it 0.58 each on average. These counts move charge from anions to cations, so they compare only between sites with like neighbours, and to about 0.03 electron. In our tests an imbalance of under 0.2 electron followed the gradient poorly."]}, "run_times": {"this_property": ["r²SCAN single point with electric field gradients (18 atoms, 196 k-points): 16 s on 4 vCPUs (AMD EPYC).", "r²SCAN single point (18 atoms, 196 k-points): 20 s on 4 vCPUs (AMD EPYC).", "Together these used 2.4 vCPU-minutes."]}}